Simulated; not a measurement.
{"formula": "Ba2CdRuO6", "space_group": "C2/m", "property": "Mössbauer parameters", "of": {"nucleus": "99Ru"}, "method": {"name": "r²SCAN", "program": "dft", "known_error": "In our tests its isomer shifts missed 11 measured ones by 0.06 mm/s on average, of a range of 1.9."}, "notes": ["The parameters are for atoms at rest. Velocities are for the γ ray of 89.4 keV. The coupling is eQVzz, for the excited level's tabulated quadrupole moment Q of +231 mb (Stone, IAEA, INDC(NDS)-0833, 2021).", "The hyperfine field rests on the calculated magnetic order, leaves out its orbital and dipolar parts, which can be as large, and isn't given as a value. In our tests on two oxides, with parallel spins, it was 0.9 and 2.9 times the measured one.", "The isomer shift is against Ru metal, from the density at the nucleus by a straight line that is fitted to the measured shifts of 11 sites. Four of those are complex ions, which we calculated in salts of our own choice. We haven't compared this nucleus's calculated couplings with measured ones.", "The gradients are those of the magnetic state, whose order, uneven filling of the orbitals or slight distortion can give a site a gradient or an asymmetry that the structure's symmetry forbids.", "The gradient at Ru depends on how its open d shell is filled, which spin–orbit coupling, left out here, can change. In our tests on four salts of Fe with nearly degenerate d orbitals, the splittings were mostly 1.6 to 3 times too large.", "The remaining notes are on the crystal's structure and ground state.", "Without a U, r²SCAN can turn an insulating oxide or halide with moments into a metal.", "r²SCAN can give a metal moments that are too large, or that the real one lacks, and can choose the wrong order."], "caution": "The crystal's structure or ground state is in some doubt; see the notes after the results.", "values": {"sites": {"Ru": {"isomer_shift_mm_per_s": 0.29, "quadrupole_coupling_mm_per_s": 0.03, "Vzz_1e21_V_per_m2": 0.37, "asymmetry": 0.52, "Vzz_axis": "at 36° to its shortest bond (to O)", "contact_hyperfine_field_T": null}}}, "structure": {"cell": {"a": 10.166, "b": 5.866, "c": 5.889, "beta": 125.35}, "sites": [["Ba", "4i", 0.25, 0, 0.7496], ["Cd", "2a", 0, 0, 0], ["Ru", "2d", 0, 0.5, 0.5], ["O", "4i", 0.2699, 0, 0.2426], ["O", "8j", 0.014, 0.2693, 0.2843]], "relaxed_in": "r²SCAN", "starting_structure": "a calculated one from the Alexandria database"}, "ground_state": {"method": "r²SCAN", "program": "dft", "energy_above_hull_meV_per_atom": 6, "magnetic_order": "ferromagnetic"}, "notes_on_the_results": {"notes": ["At Ru the calculation gives a contact hyperfine field of −35.9 T, counted as positive along the crystal's net spin moment.", "By Löwdin's projections, Ru's d orbitals hold 5.90 electrons, and dxy + dx²−y² − (dxz + dyz)/2 − dz² is +0.01, with z along the axis of Vzz. These counts move charge from anions to cations, so they compare only between sites with like neighbours, and to about 0.03 electron. A positive imbalance makes Vzz more positive, but uneven p orbitals, which aren't counted, often outweigh it.", "The remaining notes are on the crystal's structure and ground state.", "The ground state leaves out spin–orbit coupling, which is strong on Ru, and can change or remove the moments, and with them the order and any gap."]}, "run_times": {"this_property": ["r²SCAN single point with electric field gradients, 2 runs (10 atoms, spin-polarised): 54 s (11×11×11 k-mesh) and 1.8 min (14×14×14 k-mesh) on 16 vCPUs (Intel Xeon).", "r²SCAN single point (10 atoms, 576 k-points, spin-polarised): 57 s on 16 vCPUs (Intel Xeon).", "Together these used 58 vCPU-minutes."]}}